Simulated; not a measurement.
{"formula": "Zr2Ga", "space_group": "I4/mcm", "property": "relaxed structure and ground state", "method": {"name": "r²SCAN-L", "program": "VASP 6.6.1", "in_general": "The crystal is relaxed with density functional theory in VASP, a plane-wave PAW code, using r²SCAN-L, a meta-GGA functional that takes the density's Laplacian in place of the orbitals' kinetic energy, with spin. DFT starts from a learned potential's guess (PET-MAD or PET-OMat) where that lies near the starting structure, and from the starting structure too where the guess goes far. A few collinear magnetic orders are tried wherever a moment survives, and the relaxation keeps the starting symmetry unless such an order lowers it. All this is at 0 K, for perfectly ordered crystals, without zero-point energy, spin–orbit coupling, a Hubbard U or long-range dispersion forces. VASP gives the energies, forces and stresses, and our own optimiser moves the atoms and the cell, with the stress corrected for the finite cutoff. With moments it converges badly in VASP at these settings. In our tests on 16 small magnets a tenth of its runs failed, and only four crystals had a result after four or more hours on 16 CPUs. Four elements that it doesn't take here converged in it to energies that seem too low by over 0.1 eV per atom, and a compound could do the same.", "caveats": ["In our tests this functional took one or more elements, which it isn't run on, to energies that seem too low by over 0.1 eV per atom. A compound could do the same."]}, "values": {"volume_Å3_per_atom": 20.37, "density_g_per_cm3": 6.85, "formation_energy_eV_per_atom": -0.487, "band_gap_eV": 0.0, "magnetic_order": "none"}, "structure": {"cell": {"a": 6.71, "c": 5.429}, "sites": [["Zr", "8h", 0.1545, 0.6545, 0], ["Ga", "4a", 0, 0, 0.25]], "relaxed_in": "r²SCAN-L", "starting_structure": "a measured one from the Crystallography Open Database", "before_relaxation": {"space_group": "I4/mcm", "cell": {"a": 6.708, "c": 5.437}, "sites": [["Zr", "8h", 0.1543, 0.6543, 0], ["Ga", "4a", 0, 0, 0.25]]}}, "measured": ["Measured at an unlisted temperature: a = 6.708 Å and c = 5.437 Å (Havinga et al., Journal of the Less-Common Metals 27, 169, 1972; COD 1524521). The relaxed volume is 0.1% smaller. In the measured cell, the relaxed fractional coordinates put every atom within 0.01 Å of its measured place."], "notes_on_the_results": {"notes": ["Relaxed Zr₂Ga: space group I4/mcm, 6 atoms in the primitive cell, 20.37 Å³ per atom, 6.85 g/cm³", "Neighbours: Zr has 4 Ga at 2.88 Å and 11 Zr at 2.93 to 3.59 Å. Ga has 2 Ga at 2.71 Å and 8 Zr at 2.88 Å.", "Formation energy: −0.487 eV per atom, from hcp Zr (space group P6_3/mmc) and α-Ga (space group Cmce).", "Magnetism: no moments. No lower state came from starting with parallel or opposed spins.", "Band gap (r²SCAN-L): none, so it is a metal. The density of states at the Fermi level, averaged over about 0.1 eV, is 0.98 per eV per atom."]}, "run_times": {"this_calculation": ["VASP, r²SCAN-L single point, 8 runs: from 2.2 min (6 atoms, 192 k-points, light settings) to 26 min (12 atoms, 96 k-points, spin-polarised, light settings) on 4 vCPUs (AMD EPYC), summing to 1.8 h.", "VASP, r²SCAN-L single point (12 atoms, 96 k-points, spin-polarised, light settings): 27 min on 16 vCPUs (Intel Xeon).", "The learned potential PET-OMat, finite-difference Hessian to precondition DFT's relaxation, 2 runs (6 atoms): 8 to 11 s each on 4 vCPUs.", "VASP, r²SCAN-L relaxation, 2 runs (6 atoms): 5.1 min (360 k-points, 3 steps) and 5.6 min (192 k-points, 4 steps) on 16 vCPUs.", "VASP, r²SCAN-L single point with band energies (6 atoms, 7×7×7 k-mesh, bands at 94 k-points): 2.7 min on 16 vCPUs (AMD EPYC).", "Together these used 18 vCPU-hours."]}}